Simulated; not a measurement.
{"formula": "Pd4Zn3In2", "space_group": "C2/m", "property": "Bader charges", "method": {"name": "r²SCAN, with Bader's analysis of the density", "program": "our DFT code", "known_error": "In our tests on over 100 crystals, our DFT code's and VASP's mean charges of an element differed by 0.01 e in the median, and by about 0.3 e at most, in perchlorates, where our DFT code's match a calculation with all the electrons."}, "notes": ["Sites are numbered by element in the order of the structure's list, and are given only where an element's atoms differ by 0.05 e or more.", "A Bader charge is not an oxidation state: in a salt it's usually smaller, and in an alloy it also counts how the atoms share the space.", "Our own script averages the atoms' charges, and gives any maximum of the density on a bond between two like atoms of a non-metal or metalloid to those atoms.", "Electrons between the atoms, as in an electride, count as an atom's unless the density has a maximum there."], "structure": {"cell": {"a": 8.357, "b": 4.098, "c": 8.416, "beta": 102.64}, "sites": [["Pd", "4i", 0.0205, 0, 0.3354], ["Pd", "4i", 0.3398, 0, 0.109], ["Zn", "2a", 0, 0, 0], ["Zn", "4i", 0.3479, 0, 0.4424], ["In", "4i", 0.3195, 0, 0.7771]], "relaxed_in": "r²SCAN", "starting_structure": "a calculated one from the Alexandria database"}, "values": {"mean_charges_e": {"Pd": -0.56, "Zn": 0.33, "In": 0.62}, "charges_of_unlike_sites_e": {"Pd1": -0.59, "Pd2": -0.53, "Zn1": 0.43, "Zn2": 0.28}, "mean_basin_volumes_Å3": {"Pd": 17.8, "Zn": 12.8, "In": 15.6}}, "ground_state": {"method": "r²SCAN", "program": "our DFT code", "energy_above_hull_meV_per_atom": 81, "magnetic_order": "none"}, "run_times": {"this_property": ["Our DFT code, r²SCAN single point with Bader charges (9 atoms, 648 k-points): 18 s on 16 vCPUs (AMD EPYC)."]}}